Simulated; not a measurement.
{"formula": "Rb4LaNp3Se8", "space_group": "R-3m", "property": "magnetic ordering temperature, exchange couplings and magnons", "method": {"name": "r²SCAN+rVV10 fit to collinear orders' energies, with a classical Monte Carlo", "program": "The DFT code and UppASD 6.0.2", "known_error": "Our tests had too few crystals with such spins to give its error."}, "notes": ["These values belong to the calculated collinear order, which may well not be the real one, and another order would have others.", "The couplings are from the energies of collinear orders, with the relaxed crystal held. 11 runs were made, in cells of up to 32 atoms. The k-meshes have 18 to 50 points.", "The Curie–Weiss temperature is much rougher than an ordering temperature, and can have the wrong sign where couplings compete.", "With the same couplings, quantum spins S would have mean-field and Curie–Weiss temperatures (S + 1)/S times as large as these classical ones.", "The remaining notes are on the crystal's structure and ground state.", "A partly filled 5f shell has several states in r²SCAN, and a calculation can end in one that is up to 0.1 eV per atom above the lowest, with another gap and another ranking of the magnetic orders.", "The ground state's moments on neptunium are the spins alone, without the orbital moments that spin–orbit coupling brings. The real moments on neptunium, and their order, may be quite different, or they may vanish.", "r²SCAN puts the filled 5f levels of neptunium too high and the empty ones too low, so the real gap may be much wider than r²SCAN's.", "With spin–orbit coupling a gap in r²SCAN+rVV10 is usually too narrow, so it needn't be nearer the real one than the gap without.", "r²SCAN+rVV10 can choose the wrong magnetic order, or give one to a crystal that really has none."], "caution": "Some of these results are doubtful; see the notes after them.", "values": {"curie_temperature_K": null}, "structure": {"cell": {"a": 8.715, "c": 23.676}, "sites": [["Rb", "3a", 0, 0, 0], ["Rb", "9e", 0.5, 0, 0], ["La", "3b", 0, 0, 0.5], ["Np", "9d", 0.5, 0, 0.5], ["Se", "6c", 0, 0, 0.2337], ["Se", "18h", 0.1645, 0.8355, 0.099]], "relaxed_in": "r²SCAN+rVV10", "starting_structure": "a calculated one from the Alexandria database"}, "ground_state": {"method": "r²SCAN+rVV10", "program": "dft", "energy_above_hull_meV_per_atom": 0, "magnetic_order": "ferromagnetic", "kind_of_order_is_decided_in_this_method": false}, "notes_on_the_results": {"notes": ["The fit is too poor for any of the figures below to be given as a value. Such a misfit comes from couplings of more than two spins, from orbitals that are filled differently in different orders, or from longer couplings than could be fitted.", "They are fitted to E = −Σ J e·e over pairs of unit vectors, so a positive J favours parallel spins. There are 5 couplings, out to 8.7 Å, which take in those of longer bonds. Of the couplings, 3 are too small to tell from none, and taken as none. The fit misses the energies by 0.80 meV per spin, where those energies span 5.1 meV per spin. The spins are Np 4.0 μB, by the orders' net moments. Spin–orbit coupling is left out, and the functional describes the f moments of Np badly, so what follows may be far from the truth.", "The chief couplings in meV, each with the first atom's number of such neighbours: Np–Np +2.03 (4 at 4.36 Å), −1.33 (4 at 7.55 Å).", "All of one atom's couplings add up to: Np +2.80 meV.", "Cooled in UppASD, the model ends in a spiral or canted state, 1.9 meV per spin below this order. That gain is 57.5% of the cooled state's energy. In that state the Np–Np pairs at 4.36 Å that are parallel in this order have a mean cosine of +0.50, and the Np–Np pairs at 7.55 Å that are parallel in this order have a mean cosine of −0.47.", "In a classical Monte Carlo (UppASD) the cooled state orders at 7.5 K, against 26 K in mean field. That state isn't the collinear order that was calculated. In one direction its order has next to no stiffness, since its layers or chains are hardly coupled or since couplings cancel, and a lone layer or chain of such spins never quite orders. So the Monte Carlo's figure is only an estimate: the temperature at which the order spreads across the finite sample that was simulated, or across one of its layers. Whether and where the real crystal orders would depend on its anisotropy and on quantum fluctuations, which are left out. The Curie–Weiss temperature is +11 K for these classical spins.", "The remaining notes are on the crystal's structure and ground state.", "The magnetic order is undecided, since the lowest states are too close to rank with confidence.", "The gap depends on the order: in r²SCAN+rVV10 and on the same k-points, another state, with opposed spins and no net moment, has a gap that is 0.19 eV wider."]}, "run_times": {"this_property": ["r²SCAN+rVV10 single point, 11 runs (spin-polarised): from 2.9 min (32 atoms, 25 k-points) to 68 min (32 atoms, 18 k-points) on 16 vCPUs, summing to 4.4 h.", "UppASD, classical Heisenberg Monte Carlo temperature scan with the model's ground state (3 spins and 12 couplings per cell, supercells of some thousands of spins): 4.1 min on 16 vCPUs (AMD EPYC).", "Together these used 72 vCPU-hours."]}}